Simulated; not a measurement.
{"formula": "MnRhZn4", "space_group": "Immm", "property": "altermagnetism and spin splitting", "method": {"name": "r²SCAN", "program": "dft", "known_error": "Its classing of a given order agreed with a second analysis for all 137 antiferromagnets in our tests, so it is as sure as the calculated order and structure."}, "notes": ["The remaining notes are on the crystal's structure and ground state.", "r²SCAN can give a metal moments that are too large, or that the real one lacks, and can choose the wrong order."], "values": {"is_altermagnet": false, "largest_spin_moment_within_a_sphere_μB": 3.94}, "structure": {"cell": {"a": 4.223, "b": 5.35, "c": 7.297}, "sites": [["Mn", "2a", 0, 0, 0], ["Rh", "2d", 0.5, 0, 0.5], ["Zn", "8l", 0, 0.2493, 0.3346]], "relaxed_in": "r²SCAN", "starting_structure": "a calculated one from the Alexandria database"}, "ground_state": {"method": "r²SCAN", "program": "dft", "energy_above_hull_meV_per_atom": 11, "magnetic_order": "antiferromagnetic"}, "notes_on_the_results": {"notes": ["In the calculated order, spins are parallel out to 4.22 Å, and opposed in half of the Mn–Mn pairs at 4.99 Å and in all at 5.35 Å. The real crystal's pattern can be another.", "It isn't an altermagnet, since a translation takes one spin's atoms to the other's, which makes the two spins' bands the same at every k-point. None of the orders that were searched is one."]}}